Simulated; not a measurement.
{"formula": "Sr3LaV2O8", "space_group": "Amm2", "property": "altermagnetism and spin splitting", "method": {"name": "r²SCAN+U (U = 1 eV on V)", "program": "dft", "known_error": "Its classing of a given order agreed with a second analysis for all 137 antiferromagnets in our tests, so it is as sure as the calculated order and structure."}, "notes": ["These values belong to the calculated collinear order, which may well not be the real one, and another order would have others.", "The remaining notes are on the crystal's structure and ground state.", "In our tests on oxides, the gap in r²SCAN with a U missed measured ones by 0.5 eV on average, and was about as often too wide as too narrow.", "r²SCAN+U can choose the wrong magnetic order, or give one to a crystal that really has none."], "caution": "The crystal's structure or ground state is in some doubt; see the notes after the results.", "values": {"is_altermagnet": false, "largest_spin_moment_within_a_sphere_μB": 1.33}, "structure": {"cell": {"a": 5.45, "b": 5.446, "c": 12.6}, "sites": [["Sr", "2a", 0, 0, 0.0011], ["Sr", "2a", 0, 0, 0.288], ["Sr", "2b", 0.5, 0, 0.5], ["La", "2b", 0.5, 0, 0.7873], ["V", "2a", 0, 0, 0.6396], ["V", "2b", 0.5, 0, 0.1441], ["O", "2a", 0, 0, 0.4891], ["O", "2a", 0, 0, 0.8035], ["O", "2b", 0.5, 0, 0.3083], ["O", "2b", 0.5, 0, 0.9719], ["O", "8f", 0.2516, 0.2475, 0.6458]], "relaxed_in": "r²SCAN+U (U = 1 eV on V)", "starting_structure": "a guess, made by putting other elements into another crystal's structure, and relaxing or resizing it with learned potentials"}, "ground_state": {"method": "r²SCAN+U", "program": "dft", "energy_above_hull_meV_per_atom": 0, "magnetic_order": "antiferromagnetic", "kind_of_order_is_decided_in_this_method": false}, "notes_on_the_results": {"notes": ["In the calculated order, spins are parallel out to 5.45 Å, and opposed in all of the V1–V2 pairs at 6.81 Å and in all of the V1–V1 pairs at 6.86 Å. An element's sites are numbered as they come in the structure. The real crystal's pattern can be another.", "It isn't an altermagnet, since a translation takes one spin's atoms to the other's, which makes the two spins' bands the same at every k-point. None of the orders that were searched is one.", "The remaining notes are on the crystal's structure and ground state.", "The magnetic order is undecided, since the lowest states are too close to rank with confidence.", "The gap depends on the order: in r²SCAN+U and on the same k-points, another state, with a net moment of 3.0 μB per formula unit, has a gap that is 0.17 eV narrower."]}}